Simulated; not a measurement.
{"title": "Diffusion of Be through V₂AlC, by Al vacancies", "series": ["Be in conducting carbides, on a metal's site", "Guests in V₂AlC, on the Al site"], "method": "Plane-wave PAW DFT in our DFT code, in a neutral periodic cell of the ideal crystal, of fixed size, at 0 K, with no zero-point energy or spin–orbit coupling. The learned potential PET-OMat-S 1.0 proposed starting structures, and gives none of the values. r²SCAN relaxed them with quicker settings: a 2×2×2 k-mesh, a smearing of 0.2 eV, coarser grids, larger cores for a host's late metals, and plane waves that fade out around 390 eV. r²SCAN's energies are single points at those structures, on a 6×6×5 mesh (interpolated from a coarser one) with that cutoff at 390 eV and a search for lower electronic and magnetic states, and are extrapolated from a smearing of 0.1 eV to none. PBEsol, RPBE and optB86b-vdW gave single points on the coarse mesh, with spin only where r²SCAN has moments and with those structures stretched to each one's own lattice, and take r²SCAN's correction for the mesh.", "search": "The potential found 11 forms and tried 44 paths between them. r²SCAN then made 13 relaxations, screened the saddles that could matter by single points, and made 6 climbing-image elastic bands, from bent starts. No saddle's vibrations were calculated. The search allows one vacancy, within 5.7 Å of the guest, and at most one host atom on a wrong site, so it leaves out clusters of vacancies. This is diffusion through the perfect lattice, while in a real film grain boundaries are often much faster.", "definitions": "The migration barrier is the highest saddle of the lowest path found on which the guest can travel without end, over the defect's lowest form. The pair has to travel as a whole, so the vacancy must also get round the guest, or leave it and come back. A binding energy is positive where the two attract. The activation energies are the highest saddle over the lone guest on its site, with and without the cost of making the vacancy, and hold at low temperature while few guests are paired. But where a vacancy costs less than the binding energy, most guests on these sites are paired in equilibrium, so the one with equilibrium vacancies counts from the pair, and equals the migration barrier. Clusters aren't allowed for. A guest that prefers another sort of site has to pay that difference too. A removed host atom joins its own pure element (body-centred cubic V; face-centred cubic Al; diamond), so energies for different sites aren't for one equilibrium. A relaxation volume is by how much the defect would swell the crystal at a fixed shape (which the bulk modulus also assumes), and directions are on the conventional cell's three axes.", "known_errors": "Against measurements, the main method's activation energies with equilibrium vacancies, taken at a pure element's chemical potential or midway between the two and not at these records' narrower limits, were 51% off on average (2.25 eV, and at worst 101% too high, for Mo in MoSi₂) for 10 cases in TiC, ZrC, NbC, NiAl, MoSi₂, TiSi₂, CoSi₂ and TiN, and 9 were too high. That misses our mark for the values. The other functionals erred alike. The cell's size and the search's limits explain a part. The rest, which wasn't tested, is probably that real samples are off stoichiometry, and diffuse by clusters of defects or along boundaries. So diffusion in a real film may be many decades faster. The barrier wasn't checked apart from the other terms. In tests, a final mesh 1.6 times as dense moved 9 barriers by 0.01 eV on average (0.4% of their size, and 0.03 eV at most), and 21 vacancies' formation energies by 0.03 eV on average (1.4% of their size, and 0.13 eV at most). Cells of twice the size moved 14 barriers by 0.09 eV on average (3.0% of their size, and 0.39 eV at most), and 12 vacancies' formation energies by 0.07 eV on average (2.3% of their size, and 0.29 eV at most). VASP in our DFT code's place moved 7 barriers by 0.01 eV on average (0.3% of their size, and 0.02 eV at most), and 4 vacancies' formation energies by 0.01 eV on average (0.3% of their size, and 0.02 eV at most). The search can miss a lower path or form. Of 53 routes that a test searched again, twice as hard and with other potentials, 4 ended with a saddle or a resting form over 0.1 eV lower, and 2 with one that much higher, by up to 23% of the barrier. Binding energies are less sure in proportion. The denser mesh moved 7 of them by 0.03 eV on average (9% of their size, and 0.06 eV at most), and the larger cells moved 10 by 0.04 eV (10%, and 0.14 eV at most).", "host": {"name": "V₂AlC", "structure": "layered MAX phase", "space_group": "P6_3/mmc (194)", "r²SCAN lattice constants, Å": [2.886, 2.886, 13.119], "r²SCAN bulk modulus, GPa": 185, "supercell": "128 sites, at least 11.54 Å from their images", "formation energy, eV per atom": {"r²SCAN": -0.62, "PBEsol": -0.58, "RPBE": -0.56, "optB86b-vdW": -0.57}}, "values": {"migration barrier, eV": {"r²SCAN": 0.88, "PBEsol": 0.83, "RPBE": 0.78, "optB86b-vdW": 0.79}, "vacancy's formation energy, eV": {"against pure Al": {"r²SCAN": 2.98, "PBEsol": 2.94, "RPBE": 2.66, "optB86b-vdW": 2.86}}, "activation energy with equilibrium vacancies, eV": {"against pure Al": {"r²SCAN": 3.93, "PBEsol": 3.85, "RPBE": 3.51, "optB86b-vdW": 3.73}}, "binding energy of the lowest pair, eV": {"r²SCAN": -0.07, "PBEsol": -0.07, "RPBE": -0.07, "optB86b-vdW": -0.07}, "activation energy at a fixed concentration of vacancies, eV": {"r²SCAN": 0.95, "PBEsol": 0.91, "RPBE": 0.85, "optB86b-vdW": 0.86}, "r²SCAN binding energy of a pair 5.0 Å apart, eV": -0.07, "the path's highest hop that moves the guest": {"in which": "the guest moves 2.91 Å", "its top over the lowest pair, eV": {"r²SCAN": 0.79, "PBEsol": 0.78, "RPBE": 0.72, "optB86b-vdW": 0.73}}, "directions": "That barrier is for travel within the (0 0 1) plane or any equivalent. No way in all three dimensions was established. A vacancy that goes further than 5.7 Å from the guest wasn't tried, and might open more directions at that barrier.", "agreement": "r²SCAN, PBEsol, RPBE and optB86b-vdW put the migration barrier from 0.78 to 0.88 eV, a spread of 11% of r²SCAN's value."}, "rates": {"about": "Each is log₁₀ of a rate in s⁻¹, as ν exp(−E/kT) with that functional's energy. ν is 4.5 THz, the frequency in a sine-shaped well of the limiting hop's r²SCAN height, length and mass. That leaves out the entropy and the number of equivalent hops, which can add two or more decades, and an error of 0.1 eV is 0.75 decades at 400 °C.", "one pair's passages over the highest saddle": {"100 °C": {"r²SCAN": 0.8, "PBEsol": 1.4, "RPBE": 2.1, "optB86b-vdW": 1.9}, "400 °C": {"r²SCAN": 6.1, "PBEsol": 6.4, "RPBE": 6.8, "optB86b-vdW": 6.7}, "800 °C": {"r²SCAN": 8.5, "PBEsol": 8.7, "RPBE": 9.0, "optB86b-vdW": 8.9}}}, "the lowest form, in r²SCAN": {"form": "The guest is on a site of Al, 0.01 Å from its centre. Empty site: Al (5.0 Å from the guest).", "guest's nearest atoms' distances, Å": {"V": [2.7, 2.7, 2.7, 2.7, 2.7, 2.7], "Al": [2.83, 2.83, 2.84, 2.84, 2.86, 2.87]}, "guest's moment, μB": 0.0, "relaxation volume, Å³": -4.9, "atoms around the guest (x y z from it, Å)": "V 0.00 -1.64 -2.14; V 0.00 -1.64 2.14; V -1.43 0.83 -2.14; V 1.43 0.83 -2.14; V 1.43 0.83 2.14; V -1.43 0.83 2.14; Al -1.42 -2.44 0.00; Al 1.43 -2.44 0.00; Al -2.84 0.01 0.00; Al 2.84 0.01 0.00; Al -1.38 2.51 0.00; Al 1.38 2.51 0.00"}, "the highest saddle, in r²SCAN": {"on a hop in which": "an atom of Al moves 2.77 Å", "that atom's nearest atoms' distances, Å": {"Al": [2.48, 2.7], "V": [2.52, 2.53, 2.87, 2.88, 2.91, 2.92]}, "guest's nearest atoms' distances, Å": {"V": [2.68, 2.68, 2.69, 2.69, 2.72, 2.72], "Al": [2.75, 2.81, 2.81, 2.84, 2.89]}, "guest's moment, μB": 0.0, "relaxation volume, Å³": -2.8, "atoms around the guest (x y z from it, Å)": "V 0.04 -1.63 -2.13; V 0.04 -1.63 2.13; V -1.39 0.85 -2.14; V -1.39 0.85 2.14; V 1.49 0.87 -2.10; V 1.49 0.87 2.10; Al -1.25 2.46 0.00; Al -2.81 0.04 0.00; Al -1.40 -2.43 0.00; Al 2.83 -0.22 0.00; Al 1.43 -2.51 0.00"}, "path": {"about": "Energies here are r²SCAN's with the quicker settings, over form A, which is the lowest with the final ones. These hops can be repeated without end, and each round advances the guest by 2.5 Å along [1 -1 0] on average.", "forms": {"A": {"energy, eV": 0.0, "form": "The guest is on a site of Al, 0.01 Å from its centre. Empty site: Al (5.0 Å from the guest)."}, "B": {"energy, eV": 0.0, "form": "The guest is on a site of Al, 0.01 Å from its centre. Empty site: Al (5.0 Å from the guest)."}, "C": {"energy, eV": 0.09, "form": "The guest is on a site of Al, 0.02 Å from its centre. Empty site: Al (2.9 Å from the guest)."}}, "hops": [{"from": "B", "to": "C", "in which": "an atom of Al moves 2.77 Å", "top, eV": 0.87}, {"from": "C", "to": "C", "in which": "the guest moves 2.91 Å", "top, eV": 0.79}, {"from": "C", "to": "C", "in which": "an atom of Al moves 2.5 Å", "top, eV": 0.34}, {"from": "C", "to": "B", "in which": "an atom of Al moves 2.77 Å", "top, eV": 0.87}]}, "run_times": ["r²SCAN relaxation of the perfect supercell, in our DFT code (128 atoms): 65 s on 16 vCPUs (AMD EPYC).", "r²SCAN single points at the full cutoff, on the fine mesh with a search for lower electronic states, and on the coarse mesh, in our DFT code, 2 runs (127 to 128 atoms): 809 to 1,558 s each on 16 vCPUs (AMD EPYC).", "single points in PBEsol, RPBE, optB86b-vdW, in our DFT code, 2 runs (127 to 128 atoms): 161 to 207 s each on 8 vCPUs (AMD EPYC).", "relaxations of a reference crystal or molecule in each functional, in our DFT code, 10 runs (1 to 8 atoms): 4 to 51 s each on 8 vCPUs (AMD EPYC, Intel Xeon).", "a search for forms and paths with the learned potential PET-OMat-S 1.0, which only proposes structures (127 atoms): 424 s on 8 vCPUs (Intel Xeon).", "a stretch of the search for the lowest path, which is many r²SCAN relaxations and elastic bands, in our DFT code (127 atoms): 125 s on one H100.", "r²SCAN single points at the full cutoff, on the fine mesh with a search for lower electronic states, and on the coarse mesh, in our DFT code, 7 runs (127 to 128 atoms): 33 to 71 s each on one H100.", "single points in PBEsol, RPBE, optB86b-vdW, in our DFT code, 2 runs (127 to 128 atoms): 11 to 34 s each on one H100.", "a search for single sites' forms with the learned potential PET-OMat-S 1.0, which only proposes structures, 2 runs (127 to 128 atoms): 71 to 288 s each on 4 vCPUs (AMD EPYC).", "r²SCAN relaxations of one site, in our DFT code, 2 runs (127 to 128 atoms): 99 to 174 s each on 8 vCPUs (AMD EPYC, AMD EPYC 9755)."]}